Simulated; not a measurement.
{"molecule": "W(CO)5(PH3)", "what": "The cross section and rate for the ionisation of pentacarbonyl(phosphine)tungsten by electrons, with its polarisability, in the gas", "formula": "C5H3O5PW", "ligands": {"CO": "carbonyl", "PH3": "phosphine"}, "about": "Each species is calculated as one molecule in vacuum, in its lowest form found. Molecules are chosen to fill series, and some have never been made.", "series": ["The ions of M(CO)5(PH3), in the gas", "The ions of W(CO)5L (L neutral), in the gas", "The ions of W(CO)ₙ(PH3), in the gas"], "method": {"structure": "The lowest form found of the neutral, a singlet, from starts that the learned potential OrbMol-v2 proposed. It was relaxed in ωB97X-D3(BJ), in PySCF.", "cross_section": "The binary-encounter-Bethe (BEB) model of Kim and Rudd (Phys. Rev. A 50, 3954), a formula with no fitted constant, on the binding and kinetic energies of Hartree–Fock orbitals from PySCF 2.15.1. Those are in def2-TZVP. The level with the largest share (100%) of the orbital that ωB97X-D3(BJ)'s ion lacks is moved to ωB97M-V's vertical ionisation energy, as is any that lies above that, and the others keep Hartree–Fock's energies, which are often too deep. The rates depend strongly on those levels, so they're rougher than the peak. It's the total over all the ions that a collision gives, but leaves out excitation followed by autoionisation. Orbitals of like energies are listed together. Atoms beyond Ne have that basis uncontracted, and SBKJC core potentials, after Huo and Kim (Chem. Phys. Lett. 319, 576). Ionisation from those cores is left out.", "on_G₀W₀'s_levels": "The same sum, on ωB97X-D3(BJ)'s orbitals in that basis, with their binding energies from PySCF's G₀W₀ (density-fitted, by analytic continuation), and with no level moved. Each estimates a band of the photoelectron spectrum, without spin–orbit coupling, though beyond about 20 eV a real band often breaks up into satellites. Levels that DFT puts deeper than 40 eV only keep DFT's energies, and are marked so. A level's make-up is Löwdin's, in the free atoms' orbitals.", "dipole_and_polarisability": "ωB97M-V without its VV10 term, in PySCF, with all electrons in x2c-TZVPPall and diffuse functions. The polarisability is the electronic part alone, from the dipole in small static fields."}, "checks_against_measurements": ["On 1 measured peak cross section of a transition metal's compound, BEB on Hartree–Fock's levels is off by 0.30 Å² (2.0%), but that is too few to judge. BEB on G₀W₀'s levels is off by 9.7%.", "The rates, and the cross sections away from the peak, aren't checked.", "On 23 measured first photoelectron bands of transition metals' compounds (mostly closed shells), G₀W₀ is off by a mean of 0.25 eV (2.6%) and at most 0.7 eV, which passes the limit of 5% that was set beforehand. Their deeper levels aren't checked.", "On 16 measured polarisabilities (of hydrides, halides, three metallocenes and OsO4), ωB97M-V is off by a mean of 0.31 Å³ (3.6%), which passes the limit of 6% that was set beforehand, as do its trends. It had no case like this one, so this counts as unchecked."], "doubts": ["Some of these results are doubtful; see the notes after them."], "vertical_ionisation_energy_eV": {"ωB97M-V": 7.73, "PBE0-D3(BJ)": 8.04, "r²SCAN-D4": 8.12, "B2GP-PLYP-D3(BJ)": 8.08}, "Hartree–Fock_orbitals_[binding_eV,kinetic_eV,electrons]": [[8.3, 38.0, 4, "moved to the ionisation energy"], [8.4, 39.2, 2], [12.9, 22.4, 2], [15.5, 25.8, 4], [16.2, 45.3, 4], [17.0, 52.3, 8], [17.1, 54.7, 2], [17.6, 49.8, 12], [17.9, 48.0, 2], [19.3, 51.6, 2], [21.7, 69.3, 8], [22.6, 55.1, 2], [24.8, 11.2, 2], [40.8, 77.4, 10], [52.5, 48.7, 6], [92.4, 36.3, 2], [309.6, 436.2, 10], [561.9, 794.4, 10]], "BEB_cross_section_Å²": {"8 eV": 0.112, "10 eV": 1.29, "12 eV": 2.46, "15 eV": 4.04, "20 eV": 7.57, "30 eV": 14.5, "50 eV": 20.6, "70 eV": 22.4, "100 eV": 22.4, "200 eV": 18.5, "500 eV": 11.3, "1000 eV": 6.93}, "its_peak": {"eV": 82, "Å²": 22.6}, "BEB_rate_coefficient_for_Maxwellian_electrons_m³_per_s": {"kT = 2 eV": {"value": 1.3e-15, "with_the_methods'_highest_and_lowest_ionisation_energies": [1.1e-15, 1.3e-15]}, "kT = 3 eV": {"value": 6.9e-15, "with_the_methods'_highest_and_lowest_ionisation_energies": [6.1e-15, 6.9e-15]}, "kT = 5 eV": {"value": 3.4e-14, "with_the_methods'_highest_and_lowest_ionisation_energies": [3.1e-14, 3.4e-14]}, "kT = 10 eV": {"value": 1.5e-13, "with_the_methods'_highest_and_lowest_ionisation_energies": [1.5e-13, 1.5e-13]}}, "on_G₀W₀'s_levels": {"G₀W₀_levels_[binding_eV,kinetic_eV,electrons,make-up]": [[7.8, 41.1, 4, "62% W 5d, 21% O 2p"], [8.0, 42.9, 2, "59% W 5d, 26% O 2p"], [11.8, 24.7, 2, "59% P 3p"], [13.7, 45.4, 4, "33% C 2s, 22% C 2p"], [14.6, 49.2, 2, "26% O 2p, 24% W 5d"], [14.7, 28.2, 4, "35% P 3p, 33% H 1s"], [15.2, 54.6, 8, "69% O 2p, 28% C 2p"], [15.3, 50.7, 2, "29% W 5d, 27% O 2p"], [15.6, 50.2, 12, "59% O 2p, 32% C 2p"], [16.4, 56.1, 2, "49% O 2p"], [18.5, 69.1, 8, "52% O 2p, 20% C 2s"], [19.1, 52.0, 2, "29% C 2s, 24% O 2p"], [21.9, 10.7, 2, "56% P 3s, 35% H 1s"], [34.3, 78.5, 10, "57% O 2s"], [47.5, 49.1, 6, "96% W 5p", "DFT's"], [83.0, 37.0, 2, "93% W 5s", "DFT's"], [283.0, 435.4, 10, "99% C 1s", "DFT's"], [525.1, 793.7, 10, "100% O 1s", "DFT's"]], "BEB_cross_section_Å²": {"8 eV": 0.0888, "10 eV": 1.3, "12 eV": 2.45, "15 eV": 4.3, "20 eV": 9.52, "30 eV": 17.6, "50 eV": 24.4, "70 eV": 26.2, "100 eV": 25.9, "200 eV": 21.2, "500 eV": 12.8, "1000 eV": 7.85}, "its_peak": {"eV": 80, "Å²": 26.3}, "BEB_rate_coefficient_for_Maxwellian_electrons_m³_per_s": {"kT = 2 eV": 1.4e-15, "kT = 3 eV": 7.7e-15, "kT = 5 eV": 3.9e-14, "kT = 10 eV": 1.8e-13}, "agreement": "Its first level, at 7.79 eV, is 1% below ωB97M-V's vertical ionisation energy without its spin–orbit shift. Its peak is 16% above that on Hartree–Fock's levels, and its rate at kT = 3 eV is 10% above theirs."}, "in_ωB97M-V": {"dipole_moment_D": 3.69, "mean_polarisability_Å³": 23.4}, "atoms_in_ωB97X-D3(BJ)_Å": "W 0.000 0.000 0.000; C -0.583 0.585 1.884; O -0.910 0.910 2.931; C 0.549 -0.590 -1.894; O 0.839 -0.921 -2.950; C 0.456 -1.870 0.727; O 0.695 -2.914 1.132; C 1.893 0.626 0.369; O 2.964 0.979 0.578; C -0.500 1.861 -0.723; O -0.791 2.892 -1.123; P -2.297 -0.758 -0.443; H -2.644 -1.249 -1.721; H -3.370 0.147 -0.294; H -2.841 -1.817 0.316", "notes_on_the_results": {"doubts": ["ωB97M-V lies 0.31 eV outside the other functionals' range for the vertical ionisation energy, so the main value is unsure. In smaller compounds of transition metals where it did so, CCSD(T) usually lay towards the others."]}, "run_times": ["ωB97X-D3(BJ) relaxations of a neutral species, with its vibrations, and its single points in four functionals and with spin–orbit coupling, and its ions at that structure, its Hartree–Fock orbitals and its dipole in small fields, in PySCF (15 atoms): 1,561 s on 16 vCPUs (Intel Xeon).", "ωB97X-D3(BJ) single points of a neutral and its cation, with the neutral's Hartree–Fock orbitals and G0W0 levels, in PySCF (15 atoms): 371 s on 16 vCPUs (AMD EPYC)."]}